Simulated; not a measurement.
{"formula": "SrTeS3", "space_group": "P2_12_12_1", "property": "electric field gradients and quadrupole couplings", "method": {"name": "r²SCAN+rVV10", "program": "dft", "known_error": "In our tests on 74 crystals, 83 quadrupole couplings of various elements lay typically 10% from the measured ones, and within 25% four times in five, though small ones can be far off."}, "notes": ["The gradients are for atoms at rest. Vzz is the tensor's principal value of largest size. A coupling is the size of eQVzz/h, for the isotope's tabulated quadrupole moment Q (Stone, IAEA, INDC(NDS)-0833, 2021). A site's number counts its element's sites in the structure's order.", "Spin–orbit coupling is left out, which can move the gradients at and beside Te. In our tests it moved some heavy elements' by next to nothing, and Bi's in Bi₂Se₃ by over half.", "The remaining notes are on the crystal's structure and ground state.", "The gap in r²SCAN+rVV10 is typically 20 to 30% too narrow, by our tests."], "caution": "The crystal's structure or ground state is in some doubt; see the notes after the results.", "values": {"sites": {"Sr": {"Vzz_1e21_V_per_m2": 4.24, "asymmetry": 0.41, "isotope": "87Sr", "quadrupole_coupling_size_MHz": 31.3, "highest_NQR_line_MHz": 5.14}, "Te": {"Vzz_1e21_V_per_m2": -28.5, "asymmetry": 0.05}, "S1": {"Vzz_1e21_V_per_m2": 18.5, "asymmetry": 0.13, "Vzz_axis": "towards a neighbouring Te", "isotope": "33S", "quadrupole_coupling_size_MHz": 31.1, "highest_NQR_line_MHz": 15.6}, "S2": {"Vzz_1e21_V_per_m2": 19.3, "asymmetry": 0.18, "Vzz_axis": "towards a neighbouring Te", "isotope": "33S", "quadrupole_coupling_size_MHz": 32.3, "highest_NQR_line_MHz": 16.3}, "S3": {"Vzz_1e21_V_per_m2": 18.4, "asymmetry": 0.1, "Vzz_axis": "towards a neighbouring Te", "isotope": "33S", "quadrupole_coupling_size_MHz": 30.9, "highest_NQR_line_MHz": 15.5}}}, "structure": {"cell": {"a": 4.271, "b": 8.147, "c": 14.368}, "sites": [["Sr", "4a", 0.0148, 0.1566, 0.1652], ["Te", "4a", 0.1091, 0.4051, 0.5741], ["S", "4a", 0.0094, 0.7787, 0.1377], ["S", "4a", 0.0178, 0.56, 0.7137], ["S", "4a", 0.0402, 0.4037, 1.0001]], "relaxed_in": "r²SCAN+rVV10", "starting_structure": "a guess, made by putting other elements into another crystal's structure, and relaxing or resizing it with learned potentials"}, "ground_state": {"method": "r²SCAN+rVV10", "program": "dft", "energy_above_hull_meV_per_atom": 0, "magnetic_order": "none"}, "notes_on_the_results": {"notes": ["By Löwdin's projections, S1's p orbital along the axis of Vzz holds 1.21 electrons, and the two across it 1.72 each on average; S2's p orbital along the axis of Vzz holds 1.20 electrons, and the two across it 1.72 each on average; S3's p orbital along the axis of Vzz holds 1.22 electrons, and the two across it 1.73 each on average. These counts move charge from anions to cations, so they compare only between sites with like neighbours, and to about 0.03 electron. In our tests such counts followed large changes of a gradient, but not always those of about 10%.", "The remaining notes are on the crystal's structure and ground state.", "Only estimates put some other structures of this formula higher, so one may still be lower. They rest partly on a stored DFT result in the DFT code's r²SCAN, shifted by a fit to the scale of the DFT code's r²SCAN+rVV10, and partly on a structure that a learned potential relaxed, and DFT didn't."]}, "run_times": {"this_property": ["r²SCAN+rVV10 single point with electric field gradients (20 atoms, 84 k-points): 16 s on 16 vCPUs (AMD EPYC).", "r²SCAN+rVV10 single point (20 atoms, 84 k-points): 22 s on 16 vCPUs (AMD EPYC).", "Together these used 10 vCPU-minutes."]}}